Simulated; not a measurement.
{"film": "amorphous InGaZnO₄ of low density (4.75 g/cm³)", "defect": "two H in an oxygen vacancy", "method": "Plane-wave PAW DFT in VASP 6.6.1, with the potentials In_d, Ga_d_GW, Zn, O and H, at 450 eV, in a periodic amorphous cell of about 72 metal atoms, made self-consistent at the one k-point (¼, ¼, ¼). Each run begins with a rough one in PBEsol, which in a charged cell gives a BRMIX warning, as it starts from neutral atoms. Every run is a single point at a structure that r²SCAN relaxed in our DFT code, in a cell that a learned potential had quenched. A defect's structure is a minimum from a search about one site. It needn't be the lowest there, nor its charge the stable one. The cell has one defect for about 100 O, and a uniform background cancels any charge. Its O are matched to the perfect film's by the least movement, which also names any vacant site, and a distance from the defect is from the nearest of that site and its H. r²SCAN and LAK are meta-GGAs, and HSE06 is a screened hybrid. A quadrupole coupling, as NMR sees it, is C_Q = eQV_zz/h, where V_zz is the largest principal value in size of the electric field gradient at the nucleus, with the atoms at rest and no spin. η is that tensor's asymmetry, from 0 to 1, and near 1 the sign of C_Q means little. Q is 2.85783 for ²H, −25.58 for ¹⁷O, 772 for ¹¹⁵In, 107 for ⁷¹Ga and 122 for ⁶⁷Zn, in mb (Pyykkö, Mol. Phys. 116, 1328, 2018), the last good to 8%. The cores are frozen, so their polarisation is left out. The atoms described are any H, any hydroxyl's O, the nearest metal to any H on metal and, where electrons are trapped, the nearby metal or pair of metals whose spheres gain most s electrons in r²SCAN. Beside an H, those must also match the metals that hold the electrons in our DFT code. If that leaves no O or no metal, the most changed one is added, which is that within 4 Å whose 1s level the defect moves most, up or down. In, Ga and Zn count as bonded to O within 2.65, 2.35 and 2.5 Å, and to H within 2.45, 2.2 and 2.25, and H to O within 1.3. Sites with no such form, which can be most of them, give no value. Two sites that lead to one form count once, and a quantity is over those that have it in all its methods.", "film's_making": "The film is modelled by 8 cubic, periodic and stoichiometric cells of 168 atoms, with no surface and no hydrogen of their own. A learned potential cooled each from a melt, at 10 K/ps from 1,900 to 700 K, in a swollen box that it then released, which left it less dense, with wider voids. r²SCAN relaxed the cells to zero pressure, though a cube keeps a shear stress of about 1 GPa, and aged them: it put a vacancy (neutral, and +2) or a proton at each O, or a hydride beside each metal atom, relaxed, undid that and relaxed again, and kept any form that was over 0.04 eV lower with no O–O or metal–metal bond. A wider search can still find lower ones. A sputtered or ALD film isn't made so, and its structure may differ.", "known_errors": "Against PySCF's r²SCAN with all electrons in 11 small molecules, the gradients at In, Ga and Zn were on average 10 to 12% too small with the usual potentials, and 2 to 4% with semicore ones, which free the next s and p shells. With either they were about 4% too small at O, and 3% too large at H. In four cells of amorphous InGaZnO₄, semicore potentials raised In's by 10%, Ga's by 9% and Zn's by 4%. No value here is corrected for that. In five defects' cells with the usual potentials, a cutoff of 600 eV or four k-points moved an element's in r²SCAN by under 1% on average. No larger cell was tried, and no second code has repeated a film.", "lab_check": "Against seven measured couplings of Zn, Ga and O in crystalline oxides and hydroxides, r²SCAN's median miss was 20%, which misses our bar of 15%, LAK's 20% and HSE06's 18%. r²SCAN's were 20 to 26% too small at three Ga, 43% at the one Zn, and up to 17% too large at three O. With semicore potentials, which we tried afterwards, its median miss was 18%. We found none at In or H, or in a film.", "summary_of": "Quadrupole couplings", "density_g/cm³": 4.75, "cells": 8, "the size of ²H's C_Q at a hydroxyl's H at charge +2, in MHz": {"values": 8, "how_many_of_those_are_of_a_form_that": {"leaves a lasting rearrangement of the film": 1}, "mean": {"r²SCAN": 0.276, "LAK": 0.276, "HSE06": 0.277}, "standard_deviation": {"r²SCAN": 0.04, "LAK": 0.041, "HSE06": 0.041}, "least": {"r²SCAN": 0.186, "LAK": 0.184, "HSE06": 0.186}, "most": {"r²SCAN": 0.306, "LAK": 0.307, "HSE06": 0.307}}, "the size of ²H's C_Q at an H on metal at charge +2, in MHz": {"values": 8, "how_many_of_those_are_of_a_form_that": {"leaves a lasting rearrangement of the film": 1}, "mean": {"r²SCAN": 0.064, "LAK": 0.067, "HSE06": 0.066}, "standard_deviation": {"r²SCAN": 0.016, "LAK": 0.017, "HSE06": 0.016}, "least": {"r²SCAN": 0.038, "LAK": 0.04, "HSE06": 0.039}, "most": {"r²SCAN": 0.082, "LAK": 0.086, "HSE06": 0.084}}, "the size of ²H's C_Q at an H on metal at charge 0, in MHz": {"values": 20, "how_many_of_those_are_of_a_form_that": {"lies over another that a wider search found at its site": 4, "leaves a lasting rearrangement of the film": 4}, "mean": {"r²SCAN": 0.062, "LAK": 0.064, "HSE06": 0.063}, "standard_deviation": {"r²SCAN": 0.018, "LAK": 0.019, "HSE06": 0.018}, "least": {"r²SCAN": 0.03, "LAK": 0.031, "HSE06": 0.031}, "most": {"r²SCAN": 0.095, "LAK": 0.099, "HSE06": 0.097}, "mean_by_the_atom's_neighbours,_or_for_a_hydroxyl's_H_by_its_O's": {"GaZn (5 values)": {"r²SCAN": 0.074, "LAK": 0.077, "HSE06": 0.076}, "In2 (3 values)": {"r²SCAN": 0.052, "LAK": 0.054, "HSE06": 0.053}, "InZn (3 values)": {"r²SCAN": 0.055, "LAK": 0.057, "HSE06": 0.057}}}, "the size of ¹¹⁵In's C_Q at the nearest metal to an H on metal at charge 0, in MHz": {"values": 6, "how_many_of_those_are_of_a_form_that": {"lies over another that a wider search found at its site": 1, "leaves a lasting rearrangement of the film": 1}, "mean": {"r²SCAN": 283, "LAK": 278, "HSE06": 295}, "standard_deviation": {"r²SCAN": 156, "LAK": 150, "HSE06": 162}, "least": {"r²SCAN": 92, "LAK": 93, "HSE06": 96}, "most": {"r²SCAN": 481, "LAK": 467, "HSE06": 499}}, "the size of ¹⁷O's C_Q at a hydroxyl's O at charge +2, in MHz": {"values": 8, "how_many_of_those_are_of_a_form_that": {"leaves a lasting rearrangement of the film": 1}, "mean": {"r²SCAN": 6.62, "LAK": 6.6, "HSE06": 6.7}, "standard_deviation": {"r²SCAN": 1.44, "LAK": 1.27, "HSE06": 1.48}, "least": {"r²SCAN": 3.78, "LAK": 3.94, "HSE06": 3.84}, "most": {"r²SCAN": 8.11, "LAK": 7.86, "HSE06": 8.22}}, "the size of ¹⁷O's C_Q at the most changed O within 4 Å at charge 0, in MHz": {"values": 10, "how_many_of_those_are_of_a_form_that": {"lies over another that a wider search found at its site": 2, "leaves a lasting rearrangement of the film": 2}, "mean": {"r²SCAN": 4.24, "LAK": 3.93, "HSE06": 4.43}, "standard_deviation": {"r²SCAN": 1.14, "LAK": 1.02, "HSE06": 1.17}, "least": {"r²SCAN": 2.28, "LAK": 2.18, "HSE06": 2.41}, "most": {"r²SCAN": 5.42, "LAK": 4.98, "HSE06": 5.63}}, "the size of ⁶⁷Zn's C_Q at the nearest metal to an H on metal at charge 0, in MHz": {"values": 6, "how_many_of_those_are_of_a_form_that": {"lies over another that a wider search found at its site": 2, "leaves a lasting rearrangement of the film": 1}, "mean": {"r²SCAN": 20.4, "LAK": 20.5, "HSE06": 21.0}, "standard_deviation": {"r²SCAN": 7.8, "LAK": 7.8, "HSE06": 8.2}, "least": {"r²SCAN": 8.5, "LAK": 8.8, "HSE06": 8.8}, "most": {"r²SCAN": 29.7, "LAK": 29.8, "HSE06": 31.3}}, "the size of ⁷¹Ga's C_Q at the nearest metal to an H on metal at charge +2, in MHz": {"values": 6, "mean": {"r²SCAN": 17.7, "LAK": 17.8, "HSE06": 18.4}, "standard_deviation": {"r²SCAN": 7.9, "LAK": 7.9, "HSE06": 8.1}, "least": {"r²SCAN": 10.9, "LAK": 11.2, "HSE06": 11.1}, "most": {"r²SCAN": 32.3, "LAK": 32.3, "HSE06": 33.1}}, "the size of ⁷¹Ga's C_Q at the nearest metal to an H on metal at charge 0, in MHz": {"values": 8, "how_many_of_those_are_of_a_form_that": {"leaves a lasting rearrangement of the film": 2, "lies over another that a wider search found at its site": 1}, "mean": {"r²SCAN": 19.6, "LAK": 19.5, "HSE06": 20.1}, "standard_deviation": {"r²SCAN": 10.9, "LAK": 10.8, "HSE06": 11.2}, "least": {"r²SCAN": 5.2, "LAK": 5.2, "HSE06": 5.4}, "most": {"r²SCAN": 37.7, "LAK": 37.5, "HSE06": 38.8}}}